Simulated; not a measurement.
{"molecule": "NiF3", "what": "How nickel trifluoride ionises, takes up an electron and breaks into ions, in the gas", "formula": "F3Ni", "about": "Each species is calculated as one molecule in vacuum, in its lowest form found. Molecules are chosen to fill series, and some have never been made.", "series": ["The ions of MF3, in the gas", "The ions of NiFₙ, in the gas", "Ions by the loss of F from MF3, in the gas", "Ions by the loss of F from NiFₙ, in the gas"], "method": {"program": "PySCF 2.15.1, with density fitting. Our own code converges most of its orbitals, by direct minimisation, moves the atoms, and does some of its sums in a faster order.", "structures": "Relaxed in ωB97X-D3(BJ) and def2-TZVP (def2-SVP on C and H past 12 atoms), with core potentials beyond Kr, and with diffuse s and p functions for an anion. Differences of its forces gave the harmonic vibrations. Hirshfeld's charges and spins rest on spherical, spin-restricted Hartree–Fock atoms in their ground configurations, with fractional fillings.", "search": "A neutral's shapes, conformers and spins were searched with the learned potential OrbMol-v2, and then with DFT. Each ion was relaxed in its likely spins, first in def2-SVP, from the neutral's structure, from forms that the potential proposed and, with up to 8 atoms, from stretched and bent ones. It's the lowest form that any start reached, even if its bonds changed. Other isomers weren't searched for, and may lie lower.", "energies": "Differences of single points on those structures, with all electrons and scalar relativity (X2C), in x2c-TZVPPall with diffuse s, p and d functions (on H, x2c-TZVPall with a diffuse s). Each electronic state is the lowest found in ωB97X-D3(BJ), and the other methods start from it. Open shells are unrestricted, and so is a singlet where that was found to lower it. The main method is ωB97M-V, whose VV10 term is added after convergence, and B2GP-PLYP is a double hybrid. Each species has the spin that is lowest in ωB97M-V, unless all three other functionals put another lower. PBE0, and r²SCAN more so, tend to spread a hole or an extra electron too widely, which makes such ions too stable. An anion counts only if it holds its electron, in ωB97M-V and at its own structure, since the energy of one that doesn't depends on the basis.", "CCSD(T)": "On BHandHLYP's determinant of the same state, in x2c-QZVPPall with diffuse s to f functions (on H, x2c-TZVPPall with diffuse s and p). The empty orbitals are cut to the natural ones with fillings over about 10⁻⁴, and MP2 adds the rest. The valence is correlated, with the outer core of groups 1 to 12 and the filled d shell of groups 13 and 14. It isn't extrapolated to a complete basis.", "shared_terms": "Every method's value includes the same spin–orbit shift, from two-component X2C with Boettger's screening, in a split-valence basis, with 30% exact and 70% non-collinear Slater exchange, whose spin part is scaled where a transition metal's spin would otherwise change. In tests that scaling itself lowered a state by up to 0.14 eV (2% of an ionisation energy), and which states had it isn't recorded. The shift can also miss much of a degenerate level's lowering, which matters most in small radicals of heavy metals. Adiabatic values and thresholds are for 0 K, with the same unscaled zero-point energies. Vertical ones have none. An affinity is positive where the anion lies below the neutral.", "neutrals_whose_search_was_refined_in_PBE0-D3(BJ)_in_dft": ["NiF2"]}, "checks_against_measurements": ["On 24 measured vertical ionisation energies of transition metals' compounds (d⁰ and d¹⁰ halides and oxides, metallocenes and two carbonyls), ωB97M-V is off by a mean of 0.22 eV (2.3%), which passes the limit of 5% that was set beforehand, as do its trends. It had no case like this one, so this counts as unchecked.", "On 23 measured adiabatic ionisation energies of transition metals' compounds (small oxides, carbonyls, Cp compounds and three monofluorides), ωB97M-V is off by a mean of 0.22 eV (2.9%), which passes the limit of 5% that was set beforehand, as do its trends. It had no case like this one, so this counts as unchecked.", "On 36 measured adiabatic electron affinities of transition metals' compounds (mostly oxides and carbonyls, with only two halides), ωB97M-V is off by a mean of 0.20 eV (9.8%), which passes the limit of 12% that was set beforehand, as do its trends. It had no case like this one, so this counts as unchecked.", "On 14 measured vertical detachment energies (two thirds of them of metal halides' closed-shell anions), ωB97M-V is off by a mean of 0.13 eV (2.7%), but that is too few to judge. It gave no value for 1 more. Its mean signed error is -2.0%, and its largest is 0.22 eV. Its differences between related molecules are 17% off, and 5 of the 5 that are clearly not zero have the right sign. The other methods' mean errors are PBE0-D3(BJ) 11.1% on 14, r²SCAN-D4 15.0% on 14, B2GP-PLYP-D3(BJ) 5.4% on 14, CCSD(T) 1.2% on 14.", "On 16 measured thresholds of dissociative ionisation (of halomethanes, three hydrides and three carbonyls), ωB97M-V is off by a mean of 0.25 eV (2.1%), which passes the limit of 3% that was set beforehand, as do its trends. It had no case like this one, so this counts as unchecked.", "Vertical affinities and the other thresholds have no check of their own."], "check_of_the_search": "120 of these molecules, of up to 25 atoms, were drawn at random and calculated again from other starts, with twice the search. Of 63 main-group ones, 59 kept their ionisation energies and adiabatic affinity within 0.05 eV (about 0.5% of an ionisation energy), and in 1 a value changed by over 0.2 eV or only one search found the ion. Of 57 with a transition metal, 54 kept their ionisation energies and adiabatic affinity within 0.05 eV (about 0.5% of an ionisation energy), and in none a value changed by over 0.2 eV or only one search found the ion.", "check_in_a_second_code": "Psi4 1.11 repeated ωB97M-V's single points for 56 small molecules drawn at random, from its own first guess and with no search for the electronic state. Of 99 adiabatic ionisation energies and affinities, 88 agree within 0.02 eV (about 0.2% of an ionisation energy, or 1% of an affinity), and 9 differ by over 0.1 eV. In 8 of those Psi4's total energies are the higher, as they would be if it stopped in a higher state. The median difference is 0.3 meV. ", "doubts": ["Some of these results are doubtful; see the notes after them."], "ionisation": {"vertical_ionisation_energy": {"eV": {"ωB97M-V": 13.65, "PBE0-D3(BJ)": 13.34, "r²SCAN-D4": 12.54, "B2GP-PLYP-D3(BJ)": 14.34, "CCSD(T)": 14.2}, "agreement": "They agree on its sign, and span 1.80 eV (13% of ωB97M-V's).", "of_which_eV": {"spin–orbit": 0.01}}, "adiabatic_ionisation_energy": {"eV": {"ωB97M-V": 13.6, "PBE0-D3(BJ)": 13.45, "r²SCAN-D4": 13.58, "B2GP-PLYP-D3(BJ)": 13.7, "CCSD(T)": 13.6}, "agreement": "They agree on its sign, and span 0.25 eV (2% of ωB97M-V's).", "of_which_eV": {"zero-point": -0.01, "spin–orbit": 0.01}}, "the_ion's_relaxation_from_the_neutral's_structure_in_ωB97M-V_eV": -0.03, "the_orbital_that_is_emptied_in_ωB97M-V": {"percent_on": {"Ni 3d": 51, "F 2p": 49}, "rms_radius_Å": 1.3, "without_that_electron_it_is_a": "quintet"}}, "attachment": {"vertical_electron_affinity": {"eV": {"ωB97M-V": 4.34, "PBE0-D3(BJ)": 4.17, "r²SCAN-D4": 3.63, "B2GP-PLYP-D3(BJ)": 4.6, "CCSD(T)": 4.56}, "agreement": "They agree on its sign, and span 0.97 eV (22% of ωB97M-V's).", "of_which_eV": {"spin–orbit": -0.01}}, "adiabatic_electron_affinity": {"eV": {"ωB97M-V": 4.84, "PBE0-D3(BJ)": 4.57, "r²SCAN-D4": 4.06, "B2GP-PLYP-D3(BJ)": 5.07, "CCSD(T)": 4.89}, "agreement": "They agree on its sign, and span 1.01 eV (21% of ωB97M-V's).", "of_which_eV": {"zero-point": 0.02, "spin–orbit": -0.01}}, "anion's_vertical_detachment_energy": {"eV": {"ωB97M-V": 5.34, "PBE0-D3(BJ)": 5.09, "r²SCAN-D4": 4.52, "B2GP-PLYP-D3(BJ)": 5.62, "CCSD(T)": 5.53}, "agreement": "They agree on its sign, and span 1.10 eV (21% of ωB97M-V's).", "of_which_eV": {"spin–orbit": -0.01}}, "the_ion's_relaxation_from_the_neutral's_structure_in_ωB97M-V_eV": -0.47, "the_extra_electron's_orbital_in_the_relaxed_anion_in_ωB97M-V": {"percent_on": {"Ni 3d": 88, "Ni 4s": 8}, "rms_radius_Å": 0.8, "without_that_electron_it_is_a": "quartet"}}, "breaking": {"a_threshold_is": "The least energy that an electron has to bring, for two parts at rest in their lowest forms. An ion can appear later than that, since no barrier or rate of breaking is calculated, and attachment happens only at the molecule's resonances, which aren't calculated either. A negative threshold means that the step gives out energy. To break a bond into neutrals or an ion pair, an electron usually has to excite the molecule first, which can take several eV more than the energy given. Only the breaks that are listed were calculated, and another, such as one within a ligand or the loss of H2 or HX, may need less.", "breaks": [{"parts": [{"species": "NiF2", "name": "nickel difluoride", "spins": {"NiF2": "triplet", "NiF2⁺": "quartet", "NiF2⁻": "doublet"}, "in_ωB97M-V_eV": {"adiabatic ionisation energy": 12.28, "adiabatic electron affinity": 2.22}}, {"species": "F", "name": "fluorine atom", "spins": {"F": "doublet", "F⁺": "triplet", "F⁻": "singlet"}, "in_ωB97M-V_eV": {"adiabatic ionisation energy": 17.43, "adiabatic electron affinity": 3.34}}], "thresholds": [{"bond dissociation energy at 0 K": "NiF3 → NiF2 + F", "eV": {"ωB97M-V": 1.8, "PBE0-D3(BJ)": 1.94, "r²SCAN-D4": 2.51, "B2GP-PLYP-D3(BJ)": 1.59, "CCSD(T)": 1.75}, "agreement": "They agree on its sign, and span 0.92 eV (51% of ωB97M-V's).", "of_which_eV": {"zero-point": -0.05, "spin–orbit": 0.0}}, {"dissociative ionisation": "e⁻ + NiF3 → NiF2⁺ + F + 2 e⁻", "eV": {"ωB97M-V": 14.08, "PBE0-D3(BJ)": 13.91, "r²SCAN-D4": 14.18, "B2GP-PLYP-D3(BJ)": 13.93, "CCSD(T)": 14.04}, "agreement": "They agree on its sign, and span 0.27 eV (2% of ωB97M-V's).", "of_which_eV": {"zero-point": -0.03, "spin–orbit": 0.01}, "dissociation_energy_of_NiF3⁺_into_these_in_ωB97M-V_eV": 0.48}, {"dissociative ionisation": "e⁻ + NiF3 → NiF2 + F⁺ + 2 e⁻", "eV": {"ωB97M-V": 19.23, "PBE0-D3(BJ)": 19.37, "r²SCAN-D4": 20.03, "B2GP-PLYP-D3(BJ)": 18.96, "CCSD(T)": 19.08}, "agreement": "They agree on its sign, and span 1.07 eV (6% of ωB97M-V's).", "of_which_eV": {"zero-point": -0.05, "spin–orbit": 0.0}, "dissociation_energy_of_NiF3⁺_into_these_in_ωB97M-V_eV": 5.63}, {"dissociative attachment": "e⁻ + NiF3 → NiF2⁻ + F", "eV": {"ωB97M-V": -0.42, "PBE0-D3(BJ)": -0.2, "r²SCAN-D4": 0.43, "B2GP-PLYP-D3(BJ)": -0.57, "CCSD(T)": -0.46}, "agreement": "They disagree on its sign, and span 1.00 eV (238% of ωB97M-V's).", "of_which_eV": {"zero-point": -0.06, "spin–orbit": -0.04}, "dissociation_energy_of_NiF3⁻_into_these_in_ωB97M-V_eV": 4.42}, {"dissociative attachment": "e⁻ + NiF3 → NiF2 + F⁻", "eV": {"ωB97M-V": -1.54, "PBE0-D3(BJ)": -1.28, "r²SCAN-D4": -0.78, "B2GP-PLYP-D3(BJ)": -1.76, "CCSD(T)": -1.59}, "agreement": "They agree on its sign, and span 0.98 eV (64% of ωB97M-V's).", "of_which_eV": {"zero-point": -0.05, "spin–orbit": 0.0}, "dissociation_energy_of_NiF3⁻_into_these_in_ωB97M-V_eV": 3.3}, {"ion pair": "e⁻ + NiF3 → NiF2⁺ + F⁻ + e⁻", "eV": {"ωB97M-V": 10.74, "PBE0-D3(BJ)": 10.69, "r²SCAN-D4": 10.89, "B2GP-PLYP-D3(BJ)": 10.57, "CCSD(T)": 10.69}, "agreement": "They agree on its sign, and span 0.32 eV (3% of ωB97M-V's).", "of_which_eV": {"zero-point": -0.03, "spin–orbit": 0.01}}]}], "notes": ["In ωB97M-V the lowest dissociative ionisation here is e⁻ + NiF3 → NiF2⁺ + F + 2 e⁻, at 14.08 eV. It's the lowest in the other methods too.", "In ωB97M-V the lowest dissociative attachment here is e⁻ + NiF3 → NiF2 + F⁻, at -1.54 eV. It's the lowest in the other methods too."]}, "structures": [{"species": "NiF3", "spin": "quartet", "⟨S²⟩_in_ωB97M-V": 3.76, "spins_relaxed": ["doublet", "quartet"], "electronic_energies_of_other_low_spins_over_this_one_eV": {"doublet": {"ωB97M-V": 0.45, "PBE0-D3(BJ)": 0.53, "r²SCAN-D4": 0.39, "B2GP-PLYP-D3(BJ)": 0.54}}, "starts_relaxed": {"by the learned potential": 34, "by DFT": 10}, "in_ωB97X-D3(BJ)": {"parts": [{"part": "Ni", "count": 1, "Hirshfeld_charge_e": 0.72, "Hirshfeld_spin": 2.15}, {"part": "F", "count": 1, "distances_Å": {"Ni–F": 1.713}, "Hirshfeld_charge_e": -0.23, "Hirshfeld_spin": 0.29}, {"part": "F", "count": 2, "distances_Å": {"Ni–F": 1.723}, "Hirshfeld_charge_e": -0.25, "Hirshfeld_spin": 0.28}], "angles_degrees": {"F–Ni–F": [116, 121, 122]}, "zero_point_energy_eV": 0.15, "harmonic_wavenumbers_cm⁻¹": "77 151 175 620 654 735", "atoms_Å": "Ni 0.000 0.000 0.000; F 0.345 1.029 -1.325; F 1.183 -0.343 1.205; F -1.546 -0.730 0.216"}}, {"species": "NiF3⁺", "spin": "quintet", "⟨S²⟩_in_ωB97M-V": 6.01, "spins_relaxed": ["singlet", "triplet", "quintet"], "electronic_energies_of_other_low_spins_over_this_one_eV": {"triplet": {"ωB97M-V": 0.08, "PBE0-D3(BJ)": 0.07, "r²SCAN-D4": 0.1, "B2GP-PLYP-D3(BJ)": -0.13, "note": "This is a mixture of spins (⟨S²⟩ is 3.01 in ωB97M-V), so the pure triplet's gap may differ much."}}, "starts_relaxed": {"by the learned potential": 54, "by DFT": 22}, "in_ωB97X-D3(BJ)": {"parts": [{"part": "Ni", "count": 1, "Hirshfeld_charge_e": 0.91, "Hirshfeld_spin": 2.08}, {"part": "F", "count": 1, "distances_Å": {"Ni–F": 2.233}, "Hirshfeld_charge_e": 0.21, "Hirshfeld_spin": 1.03}, {"part": "F", "count": 2, "distances_Å": {"Ni–F": 1.643}, "Hirshfeld_charge_e": -0.06, "Hirshfeld_spin": 0.44}], "angles_degrees": {"F–Ni–F": [95, 96, 169]}, "zero_point_energy_eV": 0.137, "harmonic_wavenumbers_cm⁻¹": "73 135 142 218 733 910", "atoms_Å": "Ni 0.000 0.000 0.000; F 0.116 2.061 -0.851; F 1.589 -0.341 -0.242; F -1.603 0.050 0.358"}}, {"species": "NiF3⁻", "spin": "triplet", "⟨S²⟩_in_ωB97M-V": 2.01, "spins_relaxed": ["singlet", "triplet"], "starts_relaxed": {"by the learned potential": 26, "by DFT": 8}, "in_ωB97X-D3(BJ)": {"parts": [{"part": "Ni", "count": 1, "Hirshfeld_charge_e": 0.31, "Hirshfeld_spin": 1.74}, {"part": "F", "count": 3, "distances_Å": {"Ni–F": 1.832}, "Hirshfeld_charge_e": -0.44, "Hirshfeld_spin": 0.09}], "angles_degrees": {"F–Ni–F": [118, 119]}, "zero_point_energy_eV": 0.127, "harmonic_wavenumbers_cm⁻¹": "129 134 190 503 548 550", "atoms_Å": "Ni 0.000 0.000 0.000; F 0.401 0.920 -1.532; F 1.366 -0.506 1.110; F -1.588 -0.911 0.080"}}], "notes_on_the_results": {"doubts": ["ωB97M-V is 0.55 eV from CCSD(T) for the vertical ionisation energy, so the main value is unsure.", "The double hybrid lies 0.69 eV outside the other functionals' range for the vertical ionisation energy. Either side may be wrong, as where one determinant describes a species badly.", "In B2GP-PLYP-D3(BJ), NiF3 slid away from the electronic state that it started in.", "The methods disagree on the spin of NiF3⁺: the triplet is lower in B2GP-PLYP-D3(BJ), by up to 0.13 eV. The relaxed NiF3⁺ is taken as the quintet in every method.", "In the reference determinant of B2GP-PLYP-D3(BJ), NiF2⁻ is a mixture of spins (⟨S²⟩ is 1.19, against 0.75 for a pure doublet), which makes B2GP-PLYP-D3(BJ) less sure.", "In B2GP-PLYP-D3(BJ) and CCSD(T), NiF3⁺ at the neutral's structure slid away from the electronic state that it started in.", "The lowest state of NiF3⁺ at the neutral's structure differs from the neutral's by more than one electron's orbital, so a spectrum's first strong band may be another's.", "In PBE0-D3(BJ) and r²SCAN-D4 the adiabatic ionisation energy is above the vertical one, by up to 1.05 eV in electronic energy, which a method's own lowest structures and states couldn't give. These are single points on ωB97X-D3(BJ)'s, so at least one of the two values is poor there."]}, "run_times": ["search over shapes, conformers and spins, with the learned potential OrbMol-v2 (4 atoms): 20 s on 4 vCPUs (AMD EPYC).", "ωB97X-D3(BJ) relaxations of a neutral species, with its vibrations, and its single points in four functionals and with spin–orbit coupling, and its ions at that structure, its Hartree–Fock orbitals and its dipole in small fields, in PySCF, 3 runs (1 to 4 atoms): 14 to 1,157 s each on 4 vCPUs (AMD EPYC, Intel Xeon).", "CCSD(T) in a quadruple-zeta basis, in PySCF, 6 runs (4 atoms): 479 to 834 s each on 16 vCPUs (AMD EPYC, Intel Xeon).", "search over the ions' shapes, conformers and spins, with the learned potential OrbMol-v2, 2 runs (3 to 4 atoms): 17 to 25 s each on 4 vCPUs (AMD EPYC).", "ωB97X-D3(BJ) relaxations of a cation, with its vibrations, and its single points in four functionals and with spin–orbit coupling, in PySCF, 3 runs (1 to 4 atoms): 10 to 1,540 s each on 4 vCPUs (AMD EPYC).", "ωB97X-D3(BJ) relaxations of an anion, with its vibrations, and its single points in four functionals and with spin–orbit coupling, in PySCF, 3 runs (1 to 4 atoms): 13 to 606 s each on 4 vCPUs (AMD EPYC, Intel Xeon).", "CCSD(T) in a quadruple-zeta basis, in PySCF, 6 runs (3 atoms): 191 to 349 s each on 8 vCPUs (AMD EPYC).", "CCSD(T) in a quadruple-zeta basis, in PySCF, 3 runs (1 atoms): 7 to 8 s each on 4 vCPUs (AMD EPYC)."]}